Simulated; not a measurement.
{"formula": "Li2O", "space_group": "Fm-3m", "property": "relaxed structure and ground state", "method": {"name": "rev-vdW-DF2", "program": "VASP 6.6.1", "in_general": "The crystal is relaxed with density functional theory in VASP, a plane-wave PAW code, using rev-vdW-DF2, a nonlocal van der Waals functional, with spin. DFT starts from a learned potential's guess (PET-MAD or PET-OMat) where that lies near the starting structure, and from the starting structure too where the guess goes far. A few collinear magnetic orders are tried wherever a moment survives, and the relaxation keeps the starting symmetry unless such an order lowers it. All this is at 0 K, for perfectly ordered crystals, without zero-point energy, spin–orbit coupling or a Hubbard U. VASP gives the energies, forces and stresses, and our own optimiser moves the atoms and the cell, with the stress corrected for the finite cutoff."}, "structure": {"cell": {"a": 4.604}, "sites": [["Li", "8c", 0.25, 0.25, 0.25], ["O", "4a", 0, 0, 0]], "relaxed_in": "rev-vdW-DF2", "starting_structure": "a measured one from the Crystallography Open Database", "before_relaxation": {"space_group": "Fm-3m", "cell": {"a": 4.614}, "sites": [["Li", "8c", 0.25, 0.25, 0.25], ["O", "4a", 0, 0, 0]]}}, "values": {"volume_Å3_per_atom": 8.13, "density_g_per_cm3": 2.03, "formation_energy_eV_per_atom": -1.971, "band_gap_eV": 5.05, "least_direct_gap_eV": 5.42, "magnetic_order": "none"}, "measured": ["Measured at an unlisted temperature: a = 4.614 Å (David et al., Journal of the American Chemical Society, 2007; COD 4121514). The relaxed volume is 0.7% smaller."], "notes_on_the_results": {"notes": ["Relaxed Li₂O: space group Fm-3m, 3 atoms in the primitive cell, 8.13 Å³ per atom, 2.03 g/cm³", "Neighbours: Li has 4 O at 1.99 Å [LiO₄ tetrahedron]. O has 8 Li at 1.99 Å [OLi₈ cube]. The shortest Li–Li distance is 2.30 Å.", "Formation energy: −1.971 eV per atom, from bcc Li (space group Im-3m) and O₂ molecules.", "Magnetism: no moments survive from a start with parallel spins.", "Band gap (rev-vdW-DF2): 5.05 eV, indirect, from Γ to X. The least direct gap is 5.42 eV, at Γ."]}, "run_times": {"this_calculation": ["VASP, rev-vdW-DF2 single point, 2 runs (3 atoms): 7 s (9×9×9 k-mesh) and 8 s (6×6×6 k-mesh, spin-polarised, light settings) on 16 vCPUs (AMD EPYC).", "The learned potential PET-OMat, finite-difference Hessian to precondition DFT's relaxation (3 atoms): 10 s on 4 vCPUs (AMD EPYC).", "VASP, rev-vdW-DF2 relaxation (3 atoms, 6×6×6 k-mesh, 3 steps): 17 s on 16 vCPUs (AMD EPYC).", "VASP, rev-vdW-DF2 single point with band energies (3 atoms, 7×7×7 k-mesh, bands at 121 k-points): 14 s on 16 vCPUs (AMD EPYC).", "Together these used 13 vCPU-minutes."]}}